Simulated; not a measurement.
{"formula": "La3AlVS7", "space_group": "P6_3", "property": "shifts of the vibrations at Γ with pressure", "method": {"name": "harmonic modes at Γ, from force constants by displacements in r²SCAN, in cells with 2% less and more volume, with the shape and atoms relaxed, in the same magnetic order", "program": "The DFT code, with our own scripts for the modes and their slopes", "known_error": "We haven't tested a magnet's slopes against measurement, but in 14 insulators without moments, half of 62 measured slopes, all under 10 cm⁻¹ per GPa, were met within 0.4."}, "notes": ["A Grüneisen parameter is −d ln ν/d ln V, and a slope is that times the frequency over the bulk modulus, both at zero pressure and 0 K.", "In our tests, two codes' Grüneisen parameters differed by up to 0.15 for lines above 170 cm⁻¹, and mostly by up to 0.4 for those from 90 to 150, and none under 90 was compared. For a line near 90 cm⁻¹ that pressure softens fast, they were −5.9 and −4.4.", "Polar modes are taken at their transverse frequencies.", "The remaining notes are on the crystal's structure and ground state.", "r²SCAN can choose the wrong magnetic order, or give one to a crystal that really has none."], "caution": "The crystal's structure or ground state is in some doubt; see the notes after the results.", "structure": {"cell": {"a": 10.173, "c": 6.148}, "sites": [["La", "6c", 0.144, 0.3753, 0], ["Al", "2b", "1/3", "2/3", 0.4225], ["V", "2a", 0, 0, 0.3128], ["S", "2b", "1/3", "2/3", 0.7837], ["S", "6c", 0.0894, 0.2274, 0.5653], ["S", "6c", 0.1008, 0.5798, 0.2787]], "relaxed_in": "r²SCAN", "starting_structure": "a calculated one from the Materials Project"}, "values": {"highest_mode_slope_cm-1_per_GPa": 8.7, "highest_mode_gruneisen_parameter": 1.07, "least_gruneisen_parameter_of_modes_from_50_cm-1": -0.1, "modes": [{"frequency_cm-1": 52, "symmetry": "A", "allowed_in": "Raman and infrared", "gruneisen_parameter": 0.4, "slope_cm-1_per_GPa": 0.3, "kinetic_energy_and_motion": "La 84%"}, {"frequency_cm-1": 75, "symmetry": "E2", "allowed_in": "Raman", "gruneisen_parameter": 0.4, "slope_cm-1_per_GPa": 0.5, "kinetic_energy_and_motion": "La 88%"}, {"frequency_cm-1": 76, "symmetry": "E1", "allowed_in": "Raman and infrared", "gruneisen_parameter": -0.1, "slope_cm-1_per_GPa": -0.2, "kinetic_energy_and_motion": "La 90%"}, {"frequency_cm-1": 81, "symmetry": "B", "allowed_in": "neither Raman nor infrared", "gruneisen_parameter": 0.8, "slope_cm-1_per_GPa": 1.1, "kinetic_energy_and_motion": "La 90%"}, {"frequency_cm-1": 88, "symmetry": "E2", "allowed_in": "Raman", "gruneisen_parameter": 0.5, "slope_cm-1_per_GPa": 0.7, "kinetic_energy_and_motion": "La 83%"}, {"frequency_cm-1": 91, "symmetry": "B", "allowed_in": "neither Raman nor infrared", "gruneisen_parameter": 0.9, "slope_cm-1_per_GPa": 1.4, "kinetic_energy_and_motion": "La 80%"}, {"frequency_cm-1": 91, "symmetry": "A", "allowed_in": "Raman and infrared", "gruneisen_parameter": 0.0, "slope_cm-1_per_GPa": 0.0, "kinetic_energy_and_motion": "S 47%, V 34%, La 18%"}, {"frequency_cm-1": 104, "symmetry": "E1", "allowed_in": "Raman and infrared", "gruneisen_parameter": 1.5, "slope_cm-1_per_GPa": 2.6, "kinetic_energy_and_motion": "La 81%"}, {"frequency_cm-1": 110, "symmetry": "E2", "allowed_in": "Raman", "gruneisen_parameter": 1.3, "slope_cm-1_per_GPa": 2.5, "kinetic_energy_and_motion": "La 84%"}, {"frequency_cm-1": 127, "symmetry": "E1", "allowed_in": "Raman and infrared", "gruneisen_parameter": 0.7, "slope_cm-1_per_GPa": 1.5, "kinetic_energy_and_motion": "S 49%, V 32%"}, {"frequency_cm-1": 140, "symmetry": "B", "allowed_in": "neither Raman nor infrared", "gruneisen_parameter": 1.3, "slope_cm-1_per_GPa": 3.1, "kinetic_energy_and_motion": "La 97%"}, {"frequency_cm-1": 146, "symmetry": "E1", "allowed_in": "Raman and infrared", "gruneisen_parameter": 1.1, "slope_cm-1_per_GPa": 2.9, "kinetic_energy_and_motion": "S 43%, La 39%, Al 17%"}, {"frequency_cm-1": 147, "symmetry": "E2", "allowed_in": "Raman", "gruneisen_parameter": 1.1, "slope_cm-1_per_GPa": 2.8, "kinetic_energy_and_motion": "S 57%, Al 27%, La 16%; shifts AlS₄ groups"}, {"frequency_cm-1": 155, "symmetry": "A", "allowed_in": "Raman and infrared", "gruneisen_parameter": 1.2, "slope_cm-1_per_GPa": 3.1, "kinetic_energy_and_motion": "S 64%, La 28%; shifts AlS₄ groups"}, {"frequency_cm-1": 171, "symmetry": "A", "allowed_in": "Raman and infrared", "gruneisen_parameter": 1.23, "slope_cm-1_per_GPa": 3.6, "kinetic_energy_and_motion": "La 89%"}, {"frequency_cm-1": 171, "symmetry": "B", "allowed_in": "neither Raman nor infrared", "gruneisen_parameter": 0.41, "slope_cm-1_per_GPa": 1.2, "kinetic_energy_and_motion": "S 55%, V 41%"}, {"frequency_cm-1": 173, "symmetry": "E2", "allowed_in": "Raman", "gruneisen_parameter": 0.83, "slope_cm-1_per_GPa": 2.5, "kinetic_energy_and_motion": "S 53%, V 44%"}, {"frequency_cm-1": 177, "symmetry": "B", "allowed_in": "neither Raman nor infrared", "gruneisen_parameter": 1.5, "slope_cm-1_per_GPa": 4.5, "kinetic_energy_and_motion": "S 84%; turns AlS₄ groups"}, {"frequency_cm-1": 188, "symmetry": "E2", "allowed_in": "Raman", "gruneisen_parameter": 1.28, "slope_cm-1_per_GPa": 4.1, "kinetic_energy_and_motion": "S 80%; turns AlS₄ groups"}, {"frequency_cm-1": 193, "symmetry": "A", "allowed_in": "Raman and infrared", "gruneisen_parameter": 1.82, "slope_cm-1_per_GPa": 6.0, "kinetic_energy_and_motion": "S 86%; turns AlS₄ groups"}, {"frequency_cm-1": 194, "symmetry": "B", "allowed_in": "neither Raman nor infrared", "gruneisen_parameter": 1.0, "slope_cm-1_per_GPa": 3.3, "kinetic_energy_and_motion": "S 58%, La 20%; shifts AlS₄ groups"}, {"frequency_cm-1": 197, "symmetry": "E1", "allowed_in": "Raman and infrared", "gruneisen_parameter": 1.24, "slope_cm-1_per_GPa": 4.2, "kinetic_energy_and_motion": "S 91%"}, {"frequency_cm-1": 208, "symmetry": "E1", "allowed_in": "Raman and infrared", "gruneisen_parameter": 0.5, "slope_cm-1_per_GPa": 1.8, "kinetic_energy_and_motion": "S 96%"}, {"frequency_cm-1": 213, "symmetry": "A", "allowed_in": "Raman and infrared", "gruneisen_parameter": 2.46, "slope_cm-1_per_GPa": 8.9, "kinetic_energy_and_motion": "S 88%"}, {"frequency_cm-1": 216, "symmetry": "E2", "allowed_in": "Raman", "gruneisen_parameter": 1.27, "slope_cm-1_per_GPa": 4.7, "kinetic_energy_and_motion": "S 94%; bends AlS₄ groups"}, {"frequency_cm-1": 221, "symmetry": "E1", "allowed_in": "Raman and infrared", "gruneisen_parameter": 1.11, "slope_cm-1_per_GPa": 4.2, "kinetic_energy_and_motion": "S 92%; bends AlS₄ groups"}, {"frequency_cm-1": 226, "symmetry": "E2", "allowed_in": "Raman", "gruneisen_parameter": 0.91, "slope_cm-1_per_GPa": 3.5, "kinetic_energy_and_motion": "S 86%"}, {"frequency_cm-1": 242, "symmetry": "B", "allowed_in": "neither Raman nor infrared", "gruneisen_parameter": 2.19, "slope_cm-1_per_GPa": 9.1, "kinetic_energy_and_motion": "S 97%"}, {"frequency_cm-1": 243, "symmetry": "E2", "allowed_in": "Raman", "gruneisen_parameter": 1.34, "slope_cm-1_per_GPa": 5.6, "kinetic_energy_and_motion": "S 78%, V 17%"}, {"frequency_cm-1": 247, "symmetry": "E1", "allowed_in": "Raman and infrared", "gruneisen_parameter": 1.36, "slope_cm-1_per_GPa": 5.8, "kinetic_energy_and_motion": "S 82%"}, {"frequency_cm-1": 251, "symmetry": "A", "allowed_in": "Raman and infrared", "gruneisen_parameter": 0.35, "slope_cm-1_per_GPa": 1.5, "kinetic_energy_and_motion": "S 51%, V 46%; stretches V–S"}, {"frequency_cm-1": 259, "symmetry": "E2", "allowed_in": "Raman", "gruneisen_parameter": 0.86, "slope_cm-1_per_GPa": 3.8, "kinetic_energy_and_motion": "S 81%, V 16%; stretches V–S"}, {"frequency_cm-1": 260, "symmetry": "B", "allowed_in": "neither Raman nor infrared", "gruneisen_parameter": 0.57, "slope_cm-1_per_GPa": 2.5, "kinetic_energy_and_motion": "S 89%"}, {"frequency_cm-1": 261, "symmetry": "A", "allowed_in": "Raman and infrared", "gruneisen_parameter": 0.57, "slope_cm-1_per_GPa": 2.5, "kinetic_energy_and_motion": "S 79%; bends AlS₄ groups"}, {"frequency_cm-1": 264, "symmetry": "E1", "allowed_in": "Raman and infrared", "gruneisen_parameter": 1.24, "slope_cm-1_per_GPa": 5.6, "kinetic_energy_and_motion": "S 85%; stretches V–S"}, {"frequency_cm-1": 276, "symmetry": "E2", "allowed_in": "Raman", "gruneisen_parameter": 1.07, "slope_cm-1_per_GPa": 5.0, "kinetic_energy_and_motion": "S 95%"}, {"frequency_cm-1": 278, "symmetry": "B", "allowed_in": "neither Raman nor infrared", "gruneisen_parameter": 0.78, "slope_cm-1_per_GPa": 3.7, "kinetic_energy_and_motion": "S 70%, V 25%; stretches V–S"}, {"frequency_cm-1": 281, "symmetry": "A", "allowed_in": "Raman and infrared", "gruneisen_parameter": 0.3, "slope_cm-1_per_GPa": 1.4, "kinetic_energy_and_motion": "S 93%; stretches V–S"}, {"frequency_cm-1": 284, "symmetry": "B", "allowed_in": "neither Raman nor infrared", "gruneisen_parameter": 0.43, "slope_cm-1_per_GPa": 2.1, "kinetic_energy_and_motion": "S 86%; stretches V–S"}, {"frequency_cm-1": 300, "symmetry": "E1", "allowed_in": "Raman and infrared", "gruneisen_parameter": 0.98, "slope_cm-1_per_GPa": 5.0, "kinetic_energy_and_motion": "S 72%, V 25%; stretches V–S"}, {"frequency_cm-1": 352, "symmetry": "A", "allowed_in": "Raman and infrared", "gruneisen_parameter": 0.62, "slope_cm-1_per_GPa": 3.7, "kinetic_energy_and_motion": "S 99%; stretches Al–S symmetrically"}, {"frequency_cm-1": 354, "symmetry": "B", "allowed_in": "neither Raman nor infrared", "gruneisen_parameter": 0.6, "slope_cm-1_per_GPa": 3.6, "kinetic_energy_and_motion": "S 98%; stretches Al–S symmetrically"}, {"frequency_cm-1": 425, "symmetry": "E1", "allowed_in": "Raman and infrared", "gruneisen_parameter": 0.62, "slope_cm-1_per_GPa": 4.5, "kinetic_energy_and_motion": "Al 60%, S 40%; stretches Al–S antisymmetrically"}, {"frequency_cm-1": 441, "symmetry": "E2", "allowed_in": "Raman", "gruneisen_parameter": 0.6, "slope_cm-1_per_GPa": 4.5, "kinetic_energy_and_motion": "Al 59%, S 40%; stretches Al–S antisymmetrically"}, {"frequency_cm-1": 469, "symmetry": "A", "allowed_in": "Raman and infrared", "gruneisen_parameter": 1.11, "slope_cm-1_per_GPa": 8.9, "kinetic_energy_and_motion": "Al 62%, S 38%; stretches Al–S antisymmetrically"}, {"frequency_cm-1": 474, "symmetry": "B", "allowed_in": "neither Raman nor infrared", "gruneisen_parameter": 1.07, "slope_cm-1_per_GPa": 8.7, "kinetic_energy_and_motion": "Al 63%, S 37%; stretches Al–S antisymmetrically"}], "bulk_modulus_GPa": 58, "percent_change_of_axes_for_1_percent_of_volume": {"a": 0.22, "c": 0.56}}, "ground_state": {"method": "r²SCAN", "program": "dft", "energy_above_hull_meV_per_atom": 0, "magnetic_order": "antiferromagnetic"}, "notes_on_the_results": {"notes": ["A separate calculation of its harmonic spectrum, by frozen waves, found no imaginary mode at its own wavevectors.", "The remaining notes are on the crystal's structure and ground state.", "Without a U, the gap in r²SCAN of a compound with moments on an open d shell can be several times too narrow."]}, "run_times": {"this_property": ["r²SCAN relaxation in a fixed cell, 7 runs (24 atoms, 96 k-points, spin-polarised): from 42 s (1 step) to 2.2 min (5 steps) on 16 vCPUs (AMD EPYC), summing to 10 min.", "r²SCAN finite-difference Γ-point phonons with their ground state, 3 runs (24 atoms, 45 k-points, spin-polarised): 13 to 28 min each on 16 vCPUs, summing to 56 min.", "Together these used 18 vCPU-hours."]}}